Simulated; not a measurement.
{"title": "SiH₂CH₃* + H* → SiH₂* + CH₄(g), at the two atoms of one dimer (Ge–SiH₂CH₃ and Ge–H) on otherwise H-covered Ge(001)-2×1", "sort": "elimination from an adsorbed fragment", "process": "epitaxy on Ge from the vapour, or its doping, pretreatment or contamination", "equation": "SiH₂CH₃* + H* → SiH₂* + CH₄(g)", "surface": "H-covered Ge(001)-2×1: rows of dimers, eight to a cell. Each dangling bond bears H, except at the reacting site. The site is the two atoms of one dimer (Ge and Ge), of which the first bears SiH₂CH₃ and the second H. In the equation, * marks a group on the surface.", "series": [{"series": "elimination from an adsorbed fragment, as the reaction changes (crystal: Ge; face: (001)-2×1; cover of the other sites: H; site: the two atoms of one dimer)", "what_changes": "the reaction", "here": "SiH₂CH₃* + H* → SiH₂* + CH₄(g), at the two atoms of one dimer (Ge–SiH₂CH₃ and Ge–H)"}, {"series": "elimination from an adsorbed fragment, as the crystal changes (reaction: SiH₂CH₃* + H* → SiH₂* + CH₄(g); face: (001)-2×1; cover of the other sites: H; site: the two atoms of one dimer)", "what_changes": "the crystal", "here": "Ge, at the two atoms of one dimer (Ge–SiH₂CH₃ and Ge–H)"}, {"series": "elimination from an adsorbed fragment, as the face changes (reaction: SiH₂CH₃* + H* → SiH₂* + CH₄(g); crystal: Ge; cover of the other sites: H)", "what_changes": "the face", "here": "(001)-2×1, at the two atoms of one dimer (Ge–SiH₂CH₃ and Ge–H)"}, {"series": "elimination from an adsorbed fragment, as the site changes (reaction: SiH₂CH₃* + H* → SiH₂* + CH₄(g); crystal: Ge; face: (001)-2×1; cover of the other sites: H)", "what_changes": "the site", "here": "at the two atoms of one dimer (Ge–SiH₂CH₃ and Ge–H)"}], "method": {"slab": "The slab has 7 atomic layers, and was built at the bulk's r²SCAN+rVV10 lattice constants. Its lowest two layers are held, as is the underside's ending of H. The top's reconstruction and cover were chosen, and weren't tested against others. For this record DFT relaxed all but the 64 held atoms of the slab's 166 (Ge₁₁₂SiCH₅₂), in a periodic cell of 16.00 by 16.00 Å at 90° (2.56 nm²) that is 27.5 Å high.", "dft": "Plane-wave PAW DFT in our DFT code, with a cutoff of 510 eV (around which the plane waves fade out), the single k-point (0.25, 0.25), Gaussian smearing of 0.02 eV and a dipole correction. Each gas is one molecule in a box, at the same cutoff. Structures were converged on r²SCAN+rVV10's own forces, to 0.03 eV/Å unless a doubt says otherwise, by our optimiser, in which a learned potential only chooses the next point. Each energy is then a single point with a search for lower electronic states, magnetic ones included. The values in HSE06-D3(BJ), rev-vdW-DF2, RPBE and ωB97M-V are such single points on r²SCAN+rVV10's structures, and not those methods' own minima or saddles. RPBE has no dispersion term, so can put a state that dispersion binds, as it does a large adsorbed molecule, far too high.", "search": "Paths were searched with the potential PET-MAD (PET-MAD-S 1.6, learned from r²SCAN without spin), with D3(BJ) added. From 2 choices of reacting atoms it relaxed 96 poses with the bonds half made, tried to climb from 13 of them to saddles, and drove the bonds from 10 other starts, and found 7 paths, repeats included. The choices were of these sorts: the group's CH₃ leaves with the other site's H; the group's CH₃ leaves with the other site's H, and its Si atom bonds to that site. One of the lowest paths was then tried in DFT. Each saddle has a negative curvature in DFT, and was followed down on both sides. A lower path, or another reaction altogether, may exist.", "zero_point_terms": "They are harmonic, from the vibrations of 12 atoms at and around the reacting bonds, with all the others held. Each is for r²SCAN+rVV10's own states, and needn't suit a method whose value is between others. "}, "known_errors": ["This sort of step hasn't been checked against measurements. Where 17 of our saddles' energies from the gas were set against experiments, mostly for small molecules on silicon and metals, r²SCAN+rVV10 was off by 0.38 eV on average (70% of their mean size), and too low in 16. On the same structures the error was 0.30 eV (55%) in rev-vdW-DF2, 0.28 eV (51%) in RPBE.", "In 94 random steps of this kind, a second search with two to four times the tries found a path more than 0.1 eV lower, or one with no barrier, in 6, where barriers averaged 1.0 eV. Six slower ones hadn't ended, and neither search can find a mechanism that wasn't among its routes.", "On our structures, mostly of non-metals, VASP's single points repeated 133 of r²SCAN+rVV10's barriers to 0.008 eV on average (1% of their mean size), and 159 reaction energies to 0.012 eV (1%). A finer k-mesh moved such values by under 0.01 eV on average (under 1%), and by 0.17 eV at most.", "Energies are electronic ones, extrapolated to no smearing, with no zero-point, thermal or entropy terms and no spin–orbit coupling. They hold for this slab and coverage, and the slab's size wasn't varied for this case."], "doubts": ["Some of these results are doubtful; see the notes after them."], "reacting_bonds": {"site_and_mechanism": "the group's CH₃ leaves with the other site's H", "bonds_to_form": ["C161–H159"], "bonds_to_break": ["Si160–C161", "Ge12–H159"]}, "outcome": "One saddle was found on the path.", "values": [{"quantity": "barrier", "definition": "The energy of the saddle less that of the path's start. In RPBE, another of the path's saddles or minima gives a larger value, which is the one given.", "eV": {"r²SCAN+rVV10": 2.51, "HSE06-D3(BJ)": 2.52, "rev-vdW-DF2": 2.3, "RPBE": 2.41, "ωB97M-V": 2.78}, "agreement": "The slab's 4 methods with dispersion span 0.48 eV, or 19% of r²SCAN+rVV10's value.", "zero_point_term_to_add_eV": {"r²SCAN+rVV10": -0.07}}, {"quantity": "reverse barrier", "definition": "The energy of the saddle less that of the path's end.", "eV": {"r²SCAN+rVV10": 0.99, "HSE06-D3(BJ)": 1.05, "rev-vdW-DF2": 1.08, "RPBE": 1.1, "ωB97M-V": 1.14}, "agreement": "The slab's 4 methods with dispersion span 0.15 eV, or 15% of r²SCAN+rVV10's value.", "zero_point_term_to_add_eV": {"r²SCAN+rVV10": -0.1}}, {"quantity": "reaction energy", "definition": "The energy of the products apart less that of the surface before the step. It's negative where the step releases energy. The surface after was relaxed from this path's end, and may not be in its lowest form.", "eV": {"r²SCAN+rVV10": 1.62, "HSE06-D3(BJ)": 1.58, "rev-vdW-DF2": 1.3, "RPBE": 1.24, "ωB97M-V": 1.76}, "agreement": "The slab's 4 methods with dispersion agree on the sign, and span 0.46 eV, or 28% of r²SCAN+rVV10's value. RPBE, without dispersion, has the same sign as r²SCAN+rVV10.", "zero_point_term_to_add_eV": {"r²SCAN+rVV10": 0.0}}, {"quantity": "reaction energy to the lowest product found", "definition": "The same equation's energy, to the lowest product of a separate search over sites and conformers, which a learned potential proposed and DFT relaxed. No path to that product was calculated. This case's series take this value. Its route or site, before it relaxed: the group's CH₃ leaves with the other site's H, and its Si atom bonds to that site. In it Ge12 is bonded to Si160, Ge28, Ge24 and Ge11; Si160 is bonded to H166, H165, Ge12 and Ge11.", "eV": {"r²SCAN+rVV10": 0.96, "HSE06-D3(BJ)": 1.02, "rev-vdW-DF2": 0.86, "RPBE": 0.65, "ωB97M-V": 1.16}, "agreement": "The slab's 4 methods with dispersion agree on the sign, and span 0.30 eV, or 31% of r²SCAN+rVV10's value. RPBE, without dispersion, has the same sign as r²SCAN+rVV10."}, {"quantity": "reaction energy before anything leaves", "definition": "The energy of the path's end less that of the surface before the step.", "eV": {"r²SCAN+rVV10": 1.5, "HSE06-D3(BJ)": 1.44, "rev-vdW-DF2": 1.2, "RPBE": 1.32, "ωB97M-V": 1.62}, "agreement": "The slab's 4 methods with dispersion agree on the sign, and span 0.42 eV, or 28% of r²SCAN+rVV10's value. RPBE, without dispersion, has the same sign as r²SCAN+rVV10.", "zero_point_term_to_add_eV": {"r²SCAN+rVV10": 0.03}}, {"quantity": "desorption energy of what leaves", "definition": "The energy of the products apart less that of the path's end. It includes the surface's relaxation afterwards, and no barrier to it was searched for.", "eV": {"r²SCAN+rVV10": 0.11, "HSE06-D3(BJ)": 0.15, "rev-vdW-DF2": 0.1, "RPBE": -0.07, "ωB97M-V": 0.14}, "agreement": "The slab's 4 methods with dispersion agree on the sign, and span 0.05 eV, or 45% of r²SCAN+rVV10's value. RPBE, without dispersion, has the opposite sign to r²SCAN+rVV10.", "zero_point_term_to_add_eV": {"r²SCAN+rVV10": -0.03}}], "rate_constants": {"about": "log₁₀ of rates in s⁻¹ over one saddle at one site, by harmonic transition-state theory. Each takes its method's energies, and r²SCAN+rVV10's quantum vibrations of the atoms that the zero-point terms cover, with those under 50 cm⁻¹ raised to that. The spread is that of the methods with dispersion. It isn't the whole error, since tunnelling, other paths, anharmonic motion and the other atoms' entropy are left out. None is given where a barrier is too low for the theory, or from a molecule that the method binds by under 3kT. They haven't been checked against measurements, and aren't rates of growth or etching.", "tables": [{"of": "From the path's start over the saddle.", "rates": [{"celsius": 300, "log10_per_second": {"r²SCAN+rVV10": -8.9, "HSE06-D3(BJ)": -8.9, "rev-vdW-DF2": -7.0, "RPBE": -8.0, "ωB97M-V": -11.3}, "spread_in_decades": 4.3}, {"celsius": 400, "log10_per_second": {"r²SCAN+rVV10": -5.7, "HSE06-D3(BJ)": -5.7, "rev-vdW-DF2": -4.1, "RPBE": -4.9, "ωB97M-V": -7.7}, "spread_in_decades": 3.6}, {"celsius": 500, "log10_per_second": {"r²SCAN+rVV10": -3.3, "HSE06-D3(BJ)": -3.3, "rev-vdW-DF2": -1.9, "RPBE": -2.6, "ωB97M-V": -5.1}, "spread_in_decades": 3.2}]}]}, "states": {"about": "All of these are r²SCAN+rVV10's, unless a key names another method. An atom's number is its place in the cell, and a bonded neighbour is any atom within about 1.3 times the sum of the covalent radii, which at a saddle can be a mere contact. Energies count from the surface before the step, with any arriving gas far away. An imaginary wavenumber is from DFT's curvature along a direction that the optimiser's model gave, so its size is a lower limit. Stiff vibrations are the harmonic ones above 1300 cm⁻¹, of the atoms around the reacting bonds alone. Bader's charges are left out where their basins were doubtful, and on a slab with covalent bonds between like atoms, where their signs can mislead. Löwdin's are on another scale, and are too positive by the electrons that their orbitals miss, as their mean shows. A slab's gap and edges are those of the whole thin slab at its k-points, surface states and underside included, so they aren't the material's own. Those points omit Γ, so they can overstate even the slab's gap, and serve only to compare states. Where a molecule has no bound empty level, its LUMO is a state of its box. The dipole is the whole cell's, and is positive where its positive end is on top.", "in_order": [{"state": "the surface before the step", "is": "a minimum", "energy_eV": 0.0, "lengths_Å": {"C161–H159": 3.46, "Si160–C161": 1.87, "Ge12–H159": 1.54}, "stiff_vibrations_per_cm": [1449, 1451, 2040, 2184, 2190, 3030, 3109, 3114], "bonded_neighbours_Å": {"Ge12": "H159 1.54, Ge28 2.45, Ge24 2.45, Ge11 2.51", "H159": "Ge12 1.54", "Si160": "H165 1.49, H166 1.49, C161 1.87, Ge11 2.39", "C161": "H164 1.09, H163 1.09, H162 1.09, Si160 1.87"}, "loewdin_charges_e": {"Ge12": 0.09, "H159": -0.03, "Si160": 0.63, "C161": -0.75, "mean of all atoms": 0.03}, "gap_eV": {"r²SCAN+rVV10": 1.77, "HSE06-D3(BJ)": 2.16}, "band_edges_from_the_vacuum_eV": {"r²SCAN+rVV10": {"highest_filled": -5.0, "lowest_empty": -3.23}, "HSE06-D3(BJ)": {"highest_filled": -5.18, "lowest_empty": -3.01}}, "dipole_e_Å": 0.36}, {"state": "the path's start", "is": "a minimum", "energy_eV": -0.02, "lengths_Å": {"C161–H159": 3.59, "Si160–C161": 1.87, "Ge12–H159": 1.54}, "stiff_vibrations_per_cm": [1449, 1453, 2037, 2183, 2194, 3031, 3108, 3115], "bonded_neighbours_Å": {"Ge12": "H159 1.54, Ge24 2.45, Ge28 2.45, Ge11 2.50", "H159": "Ge12 1.54", "Si160": "H166 1.49, H165 1.49, C161 1.87, Ge11 2.38", "C161": "H163 1.09, H164 1.09, H162 1.09, Si160 1.87"}, "loewdin_charges_e": {"Ge12": 0.09, "H159": -0.03, "Si160": 0.63, "C161": -0.75, "mean of all atoms": 0.03}, "gap_eV": {"r²SCAN+rVV10": 1.78, "HSE06-D3(BJ)": 2.17}, "dipole_e_Å": 0.33}, {"state": "the saddle", "is": "a saddle", "energy_eV": 2.49, "lengths_Å": {"C161–H159": 1.26, "Si160–C161": 2.13, "Ge12–H159": 2.07}, "angles_deg": {"Si160–C161–H159": 70, "Ge12–H159–C161": 160}, "imaginary_wavenumber_per_cm": 670, "bonded_neighbours_Å": {"Ge12": "Ge24 2.48, Ge28 2.48, Ge11 2.54", "H159": "C161 1.26", "Si160": "H166 1.48, H165 1.49, C161 2.13, Ge11 2.36", "C161": "H164 1.09, H163 1.09, H162 1.11, H159 1.26, Si160 2.13"}, "loewdin_charges_e": {"Ge12": -0.2, "H159": 0.2, "Si160": 0.62, "C161": -0.68, "mean of all atoms": 0.03}, "gap_eV": {"r²SCAN+rVV10": 1.72, "HSE06-D3(BJ)": 2.1}, "dipole_e_Å": 0.8}, {"state": "the path's end", "is": "a minimum", "energy_eV": 1.5, "lengths_Å": {"C161–H159": 1.09, "Si160–C161": 4.22, "Ge12–H159": 3.99}, "bonded_neighbours_Å": {"Ge12": "Ge11 2.50, Ge28 2.52, Ge24 2.53", "H159": "C161 1.09", "Si160": "H166 1.48, H165 1.48, Ge11 2.28, Ge23 2.47", "C161": "H159 1.09, H163 1.09, H162 1.09, H164 1.09"}, "loewdin_charges_e": {"Ge12": -0.1, "H159": 0.21, "Si160": 0.38, "C161": -0.64, "mean of all atoms": 0.03}, "gap_eV": {"r²SCAN+rVV10": 1.29, "HSE06-D3(BJ)": 1.67}, "dipole_e_Å": 0.22, "other_bonds_since_the_reactants": "Ge23–Si160 formed"}, {"state": "the surface after the step", "is": "a minimum", "stiff_vibrations_per_cm": [2202, 2233], "bonded_neighbours_Å": {"Ge12": "Ge11 2.50, Ge28 2.52, Ge24 2.53", "Si160": "H166 1.48, H165 1.48, Ge11 2.28, Ge23 2.47"}, "loewdin_charges_e": {"Ge12": -0.09, "Si160": 0.38, "mean of all atoms": 0.03}, "gap_eV": {"r²SCAN+rVV10": 1.29, "HSE06-D3(BJ)": 1.66}, "band_edges_from_the_vacuum_eV": {"r²SCAN+rVV10": {"highest_filled": -5.06, "lowest_empty": -3.77}, "HSE06-D3(BJ)": {"highest_filled": -5.22, "lowest_empty": -3.56}}, "dipole_e_Å": 0.18, "other_bonds_since_the_reactants": "Ge23–Si160 formed"}, {"state": "the leaving gas", "is": "a molecule of CH₄", "lengths_Å": {"C161–H159": 1.09}, "bonded_neighbours_Å": {"H159": "C161 1.09", "C161": "H163 1.09, H159 1.09, H164 1.09, H162 1.09"}, "loewdin_charges_e": {"H159": 0.21, "C161": -0.65, "mean of all atoms": 0.04}, "homo_lumo_gap_eV": {"r²SCAN+rVV10": 9.74, "HSE06-D3(BJ)": 10.18}}]}, "structures": {"about": "Positions in Å of the reacting groups and the atoms that hold them, with the vacuum along +z. The slab is periodic in its plane, so two bonded atoms may be printed a cell apart. The minima and saddles are r²SCAN+rVV10's.", "the path's start": "Ge11 8.73 8.00 15.37; Ge12 11.23 8.00 15.33; Ge23 8.12 6.01 14.07; Ge24 11.88 6.00 14.07; Ge28 11.88 10.00 14.07; H159 11.79 8.00 16.77; Si160 7.88 8.11 17.59; C161 8.98 9.18 18.67; H162 8.53 9.31 19.66; H163 9.96 8.72 18.79; H164 9.12 10.17 18.23; H165 6.51 8.67 17.51; H166 7.79 6.73 18.15", "the saddle": "Ge11 8.87 8.01 15.19; Ge12 11.38 7.99 15.58; Ge23 8.12 5.97 14.06; Ge24 11.88 6.06 14.11; Ge28 11.87 9.92 14.10; H159 10.54 8.50 17.41; Si160 8.54 7.99 17.53; C161 10.08 9.22 18.33; H162 9.25 9.24 19.07; H163 10.94 8.99 18.97; H164 10.15 10.21 17.90; H165 7.36 8.56 18.23; H166 8.92 6.73 18.23", "the path's end": "Ge11 9.19 8.26 15.42; Ge12 11.66 8.07 15.78; Ge23 7.99 5.88 14.12; Ge24 11.88 6.13 14.18; Ge28 11.93 9.92 14.10; H159 9.44 8.71 19.04; Si160 7.36 7.10 16.17; C161 9.18 9.76 18.89; H162 8.17 9.84 18.50; H163 9.24 10.28 19.85; H164 9.89 10.21 18.20; H165 6.06 7.78 15.97; H166 7.32 6.13 17.28"}, "notes_on_the_results": {"doubts": ["On this path the group's Si atom doesn't bond to the site that has lost its H. So the path's reaction energy, and any reverse barrier, are those of a form that lies well above the lowest product."]}, "run_times": ["relaxations with the learned potential PET-MAD and D3(BJ) (166 atoms): 35 s on 8 vCPUs (Intel Xeon).", "search for the step's paths with the learned potential PET-MAD and D3(BJ) (166 atoms): 4,577 s on 16 vCPUs (AMD EPYC).", "r²SCAN+rVV10 relaxation in our DFT code, with the learned potential PET-MAD choosing the steps, 3 runs (161 to 166 atoms): 150 to 554 s each on 16 vCPUs (AMD EPYC, Intel Xeon).", "r²SCAN+rVV10 single point in our DFT code, with a search for lower electronic states, 7 runs (161 to 166 atoms): 281 to 964 s each on 16 vCPUs (AMD EPYC, Intel Xeon).", "r²SCAN+rVV10 search for saddles and their ends in our DFT code, with the learned potential PET-MAD choosing the steps (166 atoms): 7,026 s on 16 vCPUs (Intel Xeon).", "r²SCAN+rVV10 relaxation of a molecule in our DFT code, with the learned potential PET-MAD choosing the steps (5 atoms): 43 s on 8 vCPUs (Intel Xeon).", "r²SCAN+rVV10 single point of a molecule in our DFT code, with a search for lower electronic states (5 atoms): 19 s on 8 vCPUs (AMD EPYC).", "rev-vdW-DF2 single point of a molecule in our DFT code, with a search for lower electronic states (5 atoms): 20 s on 8 vCPUs (Intel Xeon).", "RPBE single point of a molecule in our DFT code, with a search for lower electronic states (5 atoms): 11 s on 8 vCPUs (Intel Xeon).", "HSE06-D3(BJ) single point of a molecule in our DFT code, with a search for lower electronic states (5 atoms): 15 s on 8 vCPUs (AMD EPYC 9755).", "ωB97M-V single point of a molecule in our DFT code, with a search for lower electronic states (5 atoms): 54 s on 8 vCPUs (Intel Xeon).", "rev-vdW-DF2 single point in our DFT code, with a search for lower electronic states, 2 runs (161 to 166 atoms): 268 to 292 s each on 16 vCPUs (AMD EPYC).", "RPBE single point in our DFT code, with a search for lower electronic states, 2 runs (161 to 166 atoms): 215 to 321 s each on 16 vCPUs (AMD EPYC).", "HSE06-D3(BJ) single point in our DFT code, with a search for lower electronic states (166 atoms): 43 s on one H200.", "ωB97M-V single point in our DFT code, with a search for lower electronic states (166 atoms): 129 s on one H200.", "rev-vdW-DF2 single points on 4 structures in our DFT code, with a search for lower electronic states (166 atoms): 1,432 s on 16 vCPUs (Intel Xeon).", "RPBE single points on 4 structures in our DFT code, with a search for lower electronic states (166 atoms): 1,034 s on 16 vCPUs (AMD EPYC).", "HSE06-D3(BJ) single points on 4 structures in our DFT code, with a search for lower electronic states (166 atoms): 167 s on one H100.", "ωB97M-V single points on 4 structures in our DFT code, with a search for lower electronic states (166 atoms): 551 s on one H100.", "r²SCAN+rVV10 force constants by finite differences in our DFT code, 5 runs (161 to 166 atoms): 1,544 to 6,448 s each on 16 vCPUs (AMD EPYC, Intel Xeon).", "r²SCAN+rVV10 force constants by finite differences in our DFT code (5 atoms): 110 s on 8 vCPUs (Intel Xeon).", "search for the lowest product with the learned potential PET-MAD and D3(BJ) (166 atoms): 204 s on 16 vCPUs (Intel Xeon).", "HSE06-D3(BJ) single point in our DFT code, with a search for lower electronic states (161 atoms): 46 s on one H100.", "ωB97M-V single point in our DFT code, with a search for lower electronic states (161 atoms): 131 s on one H100."]}